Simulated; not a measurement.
{"formula": "Ba2NiFe10Sn2O22", "space_group": "P-3m1", "property": "effective masses", "method": {"name": "r²SCAN+U without spin–orbit coupling or phonons, as the bare bands' conductivity masses, averaged over each edge's carriers at 300 K", "program": "The DFT code and BoltzTraP2 26.3.1"}, "notes": ["A carrier's mass is the harmonic mean over directions.", "The distance to the next band is the least at one k-point, among the states within 0.1 eV of the edge.", "A density-of-states mass is that of one band with both spins which would hold as many carriers.", "The moments are held in their order, which a real crystal may have lost at 300 K. Another order, even of nearly the same energy, can halve or double a heavy mass.", "Values are capped at 50 mₑ. A heavier mass is only rough, and the interpolation's noise can make it far too light.", "These masses can depend strongly on the U, and with the same U two codes differed by a quarter in one of our tests. Real carriers in such a crystal may hop as small polarons, which are left out.", "The remaining notes are on the crystal's structure and ground state.", "In our tests on oxides, the gap in r²SCAN with a U missed measured ones by 0.5 eV on average, and was about as often too wide as too narrow.", "r²SCAN+U can choose the wrong magnetic order, or give one to a crystal that really has none."], "caution": "Some of these results are doubtful; see the notes after them.", "values": {"electron_mass_mₑ": 3.9, "electron_masses_by_direction_mₑ": {"in the ab plane": 2.6, "along c": "over 50"}, "electron_density_of_states_mass_mₑ": 4.7, "effective_density_of_conduction_states_at_300_K_per_cm3": 2.5e+20, "conduction_bottom_at": "A", "distance_to_the_next_conduction_band_of_its_spin_eV": 0.0, "distance_to_the_conduction_bottom_of_the_other_spin_eV": 0.55, "hole_mass_mₑ": 2.8, "hole_masses_by_direction_mₑ": {"in the ab plane": 1.9, "along c": "over 50"}, "hole_density_of_states_mass_mₑ": 3.6, "effective_density_of_valence_states_at_300_K_per_cm3": 1.7e+20, "valence_top_at": "Γ", "distance_to_the_next_valence_band_of_its_spin_eV": 0.0, "distance_to_the_valence_top_of_the_other_spin_eV": 0.0}, "structure": {"cell": {"a": 5.937, "c": 14.319}, "sites": [["Ba", "2d", "1/3", "2/3", 0.425], ["Ni", "1a", 0, 0, 0], ["Fe", "2c", 0, 0, 0.3751], ["Fe", "2d", "1/3", "2/3", 0.9534], ["Fe", "6i", 0.169, 0.831, 0.1704], ["Sn", "2d", "1/3", "2/3", 0.6802], ["O", "2c", 0, 0, 0.2408], ["O", "2d", "1/3", "2/3", 0.0879], ["O", "6i", 0.1584, 0.8416, 0.913], ["O", "6i", 0.1748, 0.8252, 0.5915], ["O", "6i", 0.4944, 0.5056, 0.2438]], "relaxed_in": "r²SCAN+U (U = 2.4 eV on Ni and 2.5 eV on Fe)", "starting_structure": "a calculated one from the Open Quantum Materials Database"}, "ground_state": {"method": "r²SCAN+U", "program": "dft", "energy_above_hull_meV_per_atom": 0, "magnetic_order": "ferrimagnetic", "kind_of_order_is_decided_in_this_method": false}, "notes_on_the_results": {"notes": ["Electrons, whose edge lies at A: 2.63 mₑ in the ab plane and 200 along c, with a harmonic mean of 3.92. Their density-of-states mass, that of one band with both spins which would hold as many carriers as all their valleys do, is 4.67 mₑ. Two bands of one spin meet at the edge, to within 5 meV. The other spin's edge lies about 0.55 eV higher.", "The valence band comes within 0.02 eV of its top at A too.", "Holes, whose edge lies at Γ: 1.90 mₑ in the ab plane and 130 along c, with a harmonic mean of 2.83. Their band comes within 0.02 eV of that edge at A, where the gap counts as direct. Their density-of-states mass, that of one band with both spins which would hold as many carriers as all their valleys do, is 3.55 mₑ. At the edge's own wavevector, the next band of its spin lies 0.16 eV lower. Among the states within 0.1 eV of the edge, that vertical distance falls to zero. The other spin's edge lies at about the same level.", "The remaining notes are on the crystal's structure and ground state.", "The magnetic order is undecided, since the lowest states are too close to rank with confidence."], "on_the_method": {"known_error": "We have no test on magnets or on bands as narrow as its electrons', whose masses depend strongly on the functional and the U, and whose real carriers often hop as small polarons."}}, "run_times": {"this_property": ["r²SCAN+U single point with band energies, 8 runs (37 atoms, 196 k-points, spin-polarised): from 34 s (bands at 19 k-points) to 3.1 min (bands at 225 k-points) on 16 vCPUs (AMD EPYC), summing to 17 min.", "BoltzTraP2, band interpolation and Boltzmann transport (37 atoms, 18 bands, 435 irreducible k-points): 13 s on 4 vCPUs (AMD EPYC).", "Together these used 4.4 vCPU-hours."]}}